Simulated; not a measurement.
{"formula": "Gd3FeGaS7", "space_group": "P6_3", "property": "band gap and magnetic moments under pressure", "method": {"name": "r²SCAN, from cells of slightly less and more volume with the shape and atoms relaxed, at 0 K", "program": "dft", "known_error": "In our tests of r²SCAN on nine mostly stiff crystals without moments, the gap's dE/d ln V was on average 1.0 eV from the measured one and its dE/dP 7 meV per GPa, though a soft crystal's error per GPa can be many times that, and those tests say nothing of a magnet's slopes."}, "notes": ["The remaining notes are on the crystal's structure and ground state.", "r²SCAN can choose the wrong magnetic order, or give one to a crystal that really has none."], "caution": "Some of these results are doubtful; see the notes after them.", "structure": {"cell": {"a": 9.711, "c": 6.155}, "sites": [["Gd", "6c", 0.1538, 0.3769, 0], ["Fe", "2a", 0, 0, 0.3243], ["Ga", "2b", "1/3", "2/3", 0.4243], ["S", "2b", "1/3", "2/3", 0.7889], ["S", "6c", 0.09, 0.5691, 0.2696], ["S", "6c", 0.1006, 0.2358, 0.5834]], "relaxed_in": "r²SCAN", "starting_structure": "a measured one from the Crystallography Open Database"}, "values": {"gap_slope_with_pressure_meV_per_GPa": null, "gap_slope_with_log_volume_eV": null, "least_direct_gap_slope_with_log_volume_eV": null, "log_moment_slope_with_log_volume": null, "hydrostatic_bulk_modulus_GPa": null}, "ground_state": {"method": "r²SCAN", "program": "dft", "energy_above_hull_meV_per_atom": 8, "band_gap_eV": 0.68, "magnetic_order": "ferrimagnetic"}, "notes_on_the_results": {"notes": ["Under pressure the cell's shape doesn't follow smoothly, so the numbers that follow may be far off, and don't count as results. With 2% less and more volume (steps of 0.02 in ln V), and the shape and atoms relaxed, in the same magnetic order, the pressure changes by +1.35 and −1.24 GPa, which is a bulk modulus of 64.7 GPa. Each 1% of volume changes a by 0.33% and c by 0.34%. The r²SCAN gap changes by −19 meV when squeezed and by +18 meV when stretched, so dE/d ln V is 0.93 eV and dE/dP is −14.4 meV per GPa. The least direct gap changes by −2 meV when squeezed and by +2 meV when stretched, so its dE/d ln V is 0.10 eV and its dE/dP is −1.5 meV per GPa. The integral of the spin density's size, which is 2.09 μB per atom, changes by −0.08% when squeezed and by +0.07% when stretched, so d ln m/d ln V is 0.04. The net moment doesn't change.", "Its elastic constants didn't settle whether the structure is mechanically stable, and these results are for it with its symmetry kept.", "The remaining notes are on the crystal's structure and ground state.", "In its magnetic order, a distortion strains the crystal by up to 0.4% and shifts atoms by up to 0.03 Å, which is averaged out in the structure that is given.", "Without a U, the gap in r²SCAN of a compound with moments on an open d shell can be several times too narrow."]}, "run_times": {"this_property": ["r²SCAN relaxation in a fixed cell, 11 runs (24 atoms, 80 k-points, spin-polarised): from 5.2 min (4 steps) to 20 min (13 steps) on 16 vCPUs (AMD EPYC), summing to 86 min.", "r²SCAN single point with band energies, 3 runs (24 atoms, 80 k-points, spin-polarised): from 2.8 min (bands at 94 k-points) to 4.6 min (bands at 87 k-points) on 16 vCPUs (AMD EPYC), summing to 10 min.", "Together these used 26 vCPU-hours."]}}